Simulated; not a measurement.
{"formula": "BaTi2O5", "space_group": "Pnma", "property": "Seebeck coefficient against doping and temperature", "of": {"carriers": "holes"}, "method": {"name": "Boltzmann equation at a constant relaxation time, on HSE06's bands with spin–orbit coupling, as our own script fitted them to its levels and r²SCAN's", "program": "The DFT code and BoltzTraP2 26.3.1", "known_error": "In our only tests with gaps over 1 eV in r²SCAN, on three oxides and TiCoSb, whose gaps reach 2.2 eV, it fell short of all 14 measured coefficients, typically by a third. Our checks add no k-points between the lines that a note describes, so a value can occasionally be off by several times what they show, above all where many bands cross near an edge, as in a supercell."}, "notes": ["Each mass is that of one parabolic band with as many holes and the same conductivity or Seebeck coefficient.", "The values without an axis are for grains of all orientations side by side.", "While one sign of carrier conducts, the coefficient depends on how the relaxation time changes with energy, and not on its length. The second set of values has scattering in proportion to the density of states, which in doped crystals missed measurements by more, nearly always falling short, and sometimes had the wrong sign.", "Doping only moves the Fermi level in the static crystal's bands, which is crude at 10²¹ per cm³. Phonon drag and polarons are left out, and whether the crystal can be so doped or so heated isn't calculated.", "The remaining notes are on the crystal's structure and ground state.", "In a wide-gap oxide of Ti, V, Nb, Ta, Mo or W, the gap in r²SCAN is typically 0 to 15% below the measured edge of absorption, by our tests."], "caution": "Some of these results are doubtful; see the notes after them.", "values": {"net_doping_per_cm3": [1e+18, 1e+19, 1e+20, 1e+21], "seebeck_coefficient_microvolt_per_K": {"300 K": [764, 566, 368, 168], "600 K": [808, 609, 411, 210], "900 K": [837, 638, 440, 240]}, "seebeck_coefficient_with_scattering_by_density_of_states_microvolt_per_K": {"300 K": [772, 574, 376, 179], "600 K": [810, 612, 413, 211], "900 K": [828, 630, 431, 230]}, "seebeck_coefficient_by_axis_microvolt_per_K": {"a": {"300 K": [735, 537, 338, 132], "600 K": [780, 581, 383, 184], "900 K": [825, 626, 428, 233]}, "b": {"300 K": [775, 577, 378, 180], "600 K": [814, 615, 416, 214], "900 K": [836, 638, 439, 238]}, "c": {"300 K": [744, 546, 347, 144], "600 K": [810, 611, 413, 219], "900 K": [864, 666, 468, 274]}}, "conductivity_over_relaxation_time_1e18_per_ohm_m_s": {"300 K": [0.0056, 0.056, 0.55, 5.4], "600 K": [0.0049, 0.049, 0.49, 4.7], "900 K": [0.0042, 0.042, 0.42, 4.1]}, "conductivity_over_relaxation_time_by_axis_1e18_per_ohm_m_s": {"a": {"300 K": [0.0034, 0.034, 0.34, 3.0], "600 K": [0.0023, 0.023, 0.23, 2.1], "900 K": [0.0018, 0.018, 0.18, 1.7]}, "b": {"300 K": [0.012, 0.12, 1.2, 12], "600 K": [0.011, 0.11, 1.1, 11], "900 K": [0.0099, 0.099, 0.99, 9.6]}, "c": {"300 K": [0.0013, 0.013, 0.13, 1.2], "600 K": [0.001, 0.01, 0.1, 0.97], "900 K": [0.00096, 0.0096, 0.096, 0.94]}}, "fermi_level_below_the_valence_band_top_eV": {"300 K": [-0.18, -0.12, -0.06, 0.01], "600 K": [-0.39, -0.28, -0.16, -0.02], "900 K": [-0.62, -0.45, -0.27, -0.08]}, "conductivity_mass_in_electron_masses": {"300 K": [5.1, 5.1, 5.1, 5.2], "600 K": [5.8, 5.8, 5.8, 6.0], "900 K": [6.6, 6.6, 6.7, 6.9]}, "seebeck_mass_in_electron_masses": {"300 K": [8.2, 8.2, 8.1, 7.2], "600 K": [5.7, 5.7, 5.7, 5.2], "900 K": [4.8, 4.7, 4.7, 4.5]}, "highest_power_factor_over_relaxation_time_1e10_W_per_m_K2_s": {"300 K": 15, "600 K": 21, "900 K": 24}, "doping_at_that_power_factor_per_cm3": {"300 K": 9e+20, "600 K": 1e+21, "900 K": 1e+21}, "seebeck_coefficient_at_that_power_factor_microvolt_per_K": {"300 K": 178, "600 K": 210, "900 K": 240}, "gap_of_these_bands_eV": 4.53}, "structure": {"cell": {"a": 10.304, "b": 3.919, "c": 10.913}, "sites": [["Ba", "4c", 0.05, 0.25, 0.177], ["Ti", "4c", 0.1468, 0.25, 0.5923], ["Ti", "4c", 0.2662, 0.25, 0.8974], ["O", "4c", 0.0996, 0.25, 0.9246], ["O", "4c", 0.1992, 0.25, 0.417], ["O", "4c", 0.2654, 0.25, 0.7201], ["O", "4c", 0.3258, 0.25, 0.0694], ["O", "4c", 0.4893, 0.25, 0.8508]], "relaxed_in": "r²SCAN", "starting_structure": "a calculated one from the Materials Project"}, "ground_state": {"method": "r²SCAN", "program": "dft", "energy_above_hull_meV_per_atom": 1, "magnetic_order": "none"}, "notes_on_the_results": {"notes": ["The holes are so heavy that they may hop rather than move in bands, which the calculation assumes.", "The bands are r²SCAN's, corrected by a fit to HSE06's own levels at 38 k-points. Near the edges the fit misses a point that is left out of it by about 2 meV, on average.", "The bands have a gap of 4.53 eV, against a gap of 3.30 eV in r²SCAN with spin–orbit coupling.", "Within 0.3 eV of their top, the valence bands have maxima at the zone-boundary point k = (0.5, 0.5, 0.5) (one valley, shared by 4 bands), at Γ (one valley, 0.20 eV lower), at the zone-boundary point k = (0, 0.5, 0.5) (one valley, shared by 2 bands, 0.23 eV lower) and at a point near k = (0, 0.45, 0) (2 valleys, 0.30 eV lower). Here k is in the reciprocal axes of the conventional cell. Valleys with a barrier of under 15 meV between them count as one. Where two bands cross, the interpolation can make the crossing look like a valley.", "The sums count the calculated bands' states within 1.2 eV of the band edges, with BoltzTraP2's limit on the Fermi function's argument (fd._FD_XMAX) set to 60. For the second set, our script finds the mean squared velocity at each energy in bins of 0.005 meV, on up to eight randomly shifted k-meshes.", "BoltzTraP2 interpolated the bands from 217 k-points that symmetry leaves distinct, and misses further points near the edges by about 2 meV. The crystal's lattice planes lie up to 10.9 Å apart, so each k-point near a band edge was put on a line of 12 across the zone, at right angles to those planes. As a check, the sums were repeated with lines of half as many, and with a Fourier series that is smoother from one line to the next, each time with other random shifts. That changes the given tables of Seebeck coefficients and conductivities by 4% or less, with a coefficient's size taken as at least 86 μV/K and at most 500.", "The highest power factor is sought among the dopings of 10¹⁷ to 10²¹ per cm³ that give the coefficient the carriers' own sign, and leave the Fermi level within 0.5 eV of the gap. At 600 and 900 K it is still rising at one of those limits."]}, "run_times": {"this_property": ["r²SCAN+SOC single point with band energies, 8 runs (32 atoms, 24 k-points): from 26 s (bands at 8 k-points) to 4.2 min (bands at 41 k-points) on 16 vCPUs, summing to 15 min.", "Gaussian-process model of a hybrid's correction to the bands, 3 runs: 1 to 2 s each on 4 vCPUs (AMD EPYC), summing to 5 s.", "HSE06+SOC single point with band energies, 5 runs (32 atoms, 12 k-points, bands at 6 k-points, light settings): 3.0 to 3.8 min each on 32 vCPUs (AMD EPYC), summing to 18 min.", "BoltzTraP2, band interpolation and Boltzmann transport, 3 runs (32 atoms, 30 bands): from 32 s to 43 s (both of those: 217 irreducible k-points) on 4 vCPUs (Intel Xeon), summing to 1.9 min.", "BoltzTraP2, band interpolation and search for valleys (32 atoms, 30 bands, 98 irreducible k-points): 3 s on 4 vCPUs (Intel Xeon).", "Together these used 13 vCPU-hours."]}}